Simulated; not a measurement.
{"formula": "BaZn2GaP", "space_group": "I4mm", "property": "optical response and colour of a metal", "method": {"name": "r²SCAN", "program": "dft", "known_error": "In our tests on 21 metals, its reflectance near 633 nm missed the measured one by 4 percentage points in the median, but by 19 to 28 in copper, TiN and AuAl₂, and in an earlier test by 38 in VN."}, "notes": ["The spectrum is that of independent particles, without local fields or spin–orbit coupling. The free electrons' damping isn't calculated, but taken as 0.1 eV. The transitions between bands are smeared by 0.1 eV, and their lifetimes, which would smooth peaks and dips, are left out.", "A reflectance is a flat surface's at normal incidence, and the colour is that of its mirror reflection in daylight. They and ε are means over polarisations. The film is free-standing and has that mean ε, and the sunlight is AM1.5G. The sphere is far smaller than the wavelength, and a value for a range is a mean over photon energy. The dip is the lowest clear local minimum from 390 to 750 nm, and its place is only rough.", "The lowest plasmon is taken as the first energy at which ε₁ rises through zero with an ε₂ under 2, or under 5 if that zero is sharp. The strongest peak of energy loss can lie far higher. Over 8 eV ε₁ often grazes zero, so the plasmon can be many eV wide, and another zero could have counted. Its energy hasn't been tested against measurement."], "values": {"unscreened_plasma_energy_of_free_electrons_eV": 3.18, "least_unscreened_plasma_energy_over_polarisations_eV": 2.43, "polarisation_of_plasmon_and_onset": "across c", "lowest_plasmon_eV": 12.55, "interband_onset_eV": null, "reflectance_percent": {"450 nm": 49, "550 nm": 51, "633 nm": 47, "650 nm": 46}, "permittivity_at_633_nm": {"ε1": 13, "ε2": 17}, "dip_in_reflectance": {"wavelength_nm": 720, "reflectance_percent": 44}, "interband_ε2": {"0.5 eV": 20, "0.75 eV": 17, "1 eV": 18, "1.25 eV": 19, "1.5 eV": 15, "2 eV": 18, "3 eV": 16, "5 eV": 7.4}, "colour_CIELAB": {"L*": 76, "a*": -3, "b*": 1, "C*": 3}, "sunlight_absorbed_by_an_opaque_piece_percent": 51, "daylight_through_a_10_nm_film_percent": 21, "width_of_hyperbolic_range_eV": 0.0, "absorption_of_a_small_sphere_in_water_um2_per_um3": {"400 to 700 nm": 12, "700 to 1350 nm": 5.3}, "mean_interband_ε2_from_800_to_2500_nm": 18}, "structure": {"cell": {"a": 4.531, "c": 10.175}, "sites": [["Ba", "2a", 0, 0, 0], ["Zn", "4b", 0, 0.5, 0.2494], ["Ga", "2a", 0, 0, 0.3627], ["P", "2a", 0, 0, 0.6043]], "relaxed_in": "r²SCAN", "starting_structure": "a calculated one from the Open Quantum Materials Database"}, "ground_state": {"method": "r²SCAN", "program": "dft", "energy_above_hull_meV_per_atom": 109, "magnetic_order": "none"}, "notes_on_the_results": {"notes": ["The free electrons' plasma energy is 3.18 eV (3.5 across c and 2.4 along c). The plasmon is given for light polarised across c, where the crystal conducts best. That polarisation's ε₁ first rises through zero at 0.81 eV, but with an ε₂ of 22 that is too damped to count as a plasmon. The lowest zero that is sharp, or has little loss, is the plasmon at 12.55 eV.", "Up to 8 eV, the mean ε₂ of the transitions between bands has local peaks of 20 at 1.2 eV and 23 at 2.3 eV. For light polarised across c, the ε₂ of the transitions between bands is already over 1 at 0.3 eV, the lowest energy that is looked at, so no onset is given. A clear window, in which it stays under 1 just above the plasmon, is looked for only where the plasmon lies under 5 eV.", "At 633 nm, depending on the polarisation, it reflects 45% across c and 49% along c, a contrast of 4 points.", "The absorption of a small sphere of it in water has no strong, clear peak between 0.5 and 5 eV, but rises to 70 μm² per μm³ by 5 eV. The sphere's plasmon needs ε₁ near −3.5 and a small ε₂.", "From 3.08 eV to 3.61 eV, ε₁ is negative for one polarisation and positive for another, and that is the widest of several such stretches. But to count as hyperbolic it has to be larger in size than ε₂ in both, and no such range is 0.05 eV wide. Within that stretch it comes nearest at 3.39 eV, where ε is 1.5 + 13i across c and −1.7 + 15i along c."]}, "run_times": {"this_property": ["r²SCAN single point with independent-particle optics (5 atoms, 600 k-points, 64 bands, k·p interpolation between the k-points): 78 s on 4 vCPUs (Intel Xeon)."]}}